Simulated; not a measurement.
{"formula": "NiGa2SnO6", "space_group": "R3", "property": "orbital make-up of the electronic states", "method": {"name": "r²SCAN+U (U = 2.4 eV on Ni), with Löwdin's projections of the states", "program": "our DFT code", "known_error": "In our tests on eleven compounds of Cr to Ni, VASP's U, which acts on other orbitals than our DFT code's, gave the d states 1 to 9 points more of the valence edge, in one made the lowest empty state another band's, and moved the d states' centre up by up to 0.4 eV and the anion's p down by up to 0.6 in the five where those were compared, while another choice of orbitals often changes a share by 10 to 60% of itself."}, "notes": ["Our DFT code projects the states on free atoms' orbitals, made orthogonal by Löwdin's method, and our own script averages over energy, so counts and shares are approximate.", "A shell's centre is the mean energy of the middle 80% of its filled states, over all its element's atoms, and its marks are the means around their 10% and 90% points. Its count includes its share of the bonds, so a formally empty shell has one too.", "What a shell has below the lowest energy that is counted, as in the 2s bands of N, O and F, is left out, so its count can be short.", "Energies are from the valence-band top, and states are counted down to −12 eV, or −17 for Ga 4s and Sn 5s. A shell may have gaps between its marks, so its centre is a mean and needn't be a level. Weight in a distant band can pull a mark far out, and the centre too.", "The U lowers the filled states of the shell that it acts on and raises the empty ones, so these figures depend on its size.", "The shares of the highest filled and the lowest empty state are means over any states that are degenerate with them. Those within 0.3 eV can differ, since a flatter band nearby can outweigh that state.", "These states are calculated without spin–orbit coupling, which would split Sn 5p.", "The remaining notes are on the crystal's structure and ground state.", "In our tests on oxides of divalent Mn or Ni, the gap in r²SCAN with a U was mostly too narrow, by up to 1.8 eV.", "r²SCAN+U can choose the wrong magnetic order, or give one to a crystal that really has none."], "caution": "Some of these results are doubtful; see the notes after them.", "structure": {"cell": {"a": 5.116, "c": 13.731}, "sites": [["Ni", "3a", 0, 0, 0], ["Ga", "3a", 0, 0, 0.2107], ["Ga", "3a", 0, 0, 0.7065], ["Sn", "3a", 0, 0, 0.4978], ["O", "9b", 0.0384, 0.3548, 0.7702], ["O", "9b", 0.0421, 0.6845, 0.2697]], "relaxed_in": "r²SCAN+U (U = 2.4 eV on Ni)", "starting_structure": "a calculated one from the Alexandria database"}, "values": {"filled_shells": {"Ni 3d": {"electrons_per_atom": 8.2, "centre_eV": -2.13, "lower_mark_eV": -4.8, "upper_mark_eV": -0.5}, "Ga 4s": {"electrons_per_atom": 0.5, "centre_eV": -6.0, "lower_mark_eV": -7.3, "upper_mark_eV": -3.1}, "Ga 4p": {"electrons_per_atom": 0.7, "centre_eV": -3.96, "lower_mark_eV": -6.0, "upper_mark_eV": -1.8}, "Sn 5s": {"electrons_per_atom": 0.6, "centre_eV": -6.57, "lower_mark_eV": -7.2, "upper_mark_eV": -3.5}, "Sn 5p": {"electrons_per_atom": 0.9, "centre_eV": -4.08, "lower_mark_eV": -5.8, "upper_mark_eV": -1.9}, "O 2p": {"electrons_per_atom": 5.0, "centre_eV": -2.75, "lower_mark_eV": -5.9, "upper_mark_eV": -0.7}}, "shares_within_0.3_eV_of_the_valence_band_top_percent": {"O 2p": 72, "Ni 3d": 24, "Ga 4p": 1, "the rest": 3}, "shares_within_0.3_eV_of_the_conduction_band_bottom_percent": {"Ga 4s": 28, "Sn 5s": 19, "O 2p": 9, "Sn 5p": 2, "Ga 4p": 2, "the rest": 40}, "shares_of_the_highest_filled_state_percent": {"O 2p": 74, "Ni 3d": 23, "the rest": 2}, "shares_of_the_lowest_empty_state_percent": {"Ga 4s": 30, "Sn 5s": 20, "O 2p": 5, "Sn 5p": 2, "the rest": 43}}, "ground_state": {"method": "r²SCAN+U", "program": "our DFT code", "energy_above_hull_meV_per_atom": 76, "magnetic_order": "antiferromagnetic"}, "notes_on_the_results": {"notes": ["The rest of the states lies in shells that aren't named, such as most elements' outer s, or in no orbital, as between the atoms. At the conduction-band bottom it is so large that the named shells are a poor description. Most metals' empty p shells aren't projected on, so their neighbours' counts and shares take in part of that weight."]}, "run_times": {"this_property": ["Our DFT code, r²SCAN+U single point with density of states (20 atoms, 6×6×6 k-mesh, 13×13×13 k-mesh for the density of states, spin-polarised): 2.3 min on 16 vCPUs (AMD EPYC)."]}}